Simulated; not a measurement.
{"formula": "TlScSnTe3", "space_group": "P2_1/m", "property": "Mössbauer parameters", "of": {"nucleus": "119Sn"}, "method": {"name": "r²SCAN+rVV10", "program": "dft", "known_error": "In our tests its isomer shifts missed 27 measured ones by 0.12 mm/s on average, and its splittings were typically a quarter off, and too large for tin(II)."}, "notes": ["The parameters are for atoms at rest. Velocities are for the γ ray of 23.87 keV. The splitting has the sign of eQVzz, for the excited level's tabulated quadrupole moment Q of −132 mb (Stone, IAEA, INDC(NDS)-0833, 2021).", "The isomer shift is against CaSnO₃ or SnO₂, from the density at the nucleus by a straight line that is fitted to the measured shifts of 27 sites. How well it ranks similar crystals hasn't been tested.", "Spin–orbit coupling is left out, which can move the gradients at and beside Tl, Sn and Te. In our tests it moved some heavy elements' by next to nothing, and Bi's in Bi₂Se₃ by over half.", "The remaining notes are on the crystal's structure and ground state.", "The ground state's two gaps alone don't show whether spin–orbit coupling has inverted the bands.", "With spin–orbit coupling a gap in r²SCAN+rVV10 is usually too narrow, unless the bands are inverted, so it needn't be nearer the real one than the gap without."], "caution": "The crystal's structure or ground state is in some doubt; see the notes after the results.", "structure": {"cell": {"a": 9.497, "b": 4.26, "c": 9.804, "beta": 102.12}, "sites": [["Tl", "2e", 0.1761, 0.25, 0.2017], ["Sc", "2e", 0.6388, 0.25, 0.1559], ["Sn", "2e", 0.1288, 0.25, 0.5394], ["Te", "2e", 0.1374, 0.25, 0.8362], ["Te", "2e", 0.5749, 0.25, 0.8548], ["Te", "2e", 0.6613, 0.25, 0.4605]], "relaxed_in": "r²SCAN+rVV10", "starting_structure": "a calculated one from the Alexandria database"}, "values": {"sites": {"Sn": {"isomer_shift_mm_per_s": 2.83, "quadrupole_splitting_mm_per_s": 0.71, "Vzz_1e21_V_per_m2": -7.89, "asymmetry": 0.76, "Vzz_axis": "at 76° to its shortest bond (to Te)"}}}, "ground_state": {"method": "r²SCAN+rVV10", "program": "dft", "energy_above_hull_meV_per_atom": 31, "magnetic_order": "none"}, "notes_on_the_results": {"notes": ["By Löwdin's projections, Sn's valence shell holds 1.64 s and 2.21 p electrons, of which the p orbital along the axis of Vzz holds 0.80 electrons, and the two across it 0.70 each on average. These counts move charge from anions to cations, so they compare only between sites with like neighbours, and to about 0.03 electron. In our tests an imbalance of under 0.2 electron followed the gradient poorly. In a few test crystals an s electron was worth about +3.6 mm/s of shift, and a p electron −0.4.", "The remaining notes are on the crystal's structure and ground state.", "In r²SCAN+rVV10, a gap as narrow as this crystal's is often half the real one, or less."]}, "run_times": {"this_property": ["r²SCAN+rVV10 single point with electric field gradients (12 atoms, 100 k-points): 13 s on 16 vCPUs (Intel Xeon).", "r²SCAN+rVV10 single point (12 atoms, 100 k-points): 24 s on 16 vCPUs (Intel Xeon).", "Together these used 9.9 vCPU-minutes."]}}